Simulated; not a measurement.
{"defect": "a dangling bond on N, backed by three Ga", "passivant": "F", "place": "1.1 Å into the GaN from interface 2, the N face, (000-1), of GaN under Si₃N₄", "stack": "Si₃N₄ on the polar faces of GaN", "series": ["one dangling bond's passivants (at H164, a dangling bond on N, backed by three Ga) in a stack of Si₃N₄ on the polar faces of GaN, by the passivant", "F on the dangling bonds in a stack of Si₃N₄ on the polar faces of GaN", "F, at the dangling bond that H164 leaves in a stack of Si₃N₄ on the polar faces of Al₀.₂₅Ga₀.₇₅N, and in stacks of the same bonding, by the channel's share of Al"], "model": "The clean cell has 292 atoms and is 11.5 × 11.5 Å in the plane. It repeats 12 Å of GaN and 11 Å of amorphous Si₃N₄, with no vacuum. In the plane the GaN has r²SCAN's lattice constant (a = 3.184 Å). The film is one small network of about 3.0 g/cm³, which stands in for the glass. 10% of its atoms are H, which its band edges and permittivity leave out. Interface 1 has 13 Ga–N bonds to the film. Interface 2 has seven N–Si bonds to the film, with three threefold N atoms left unbonded to it. Both faces' bonding was chosen by counting electrons, to fill every bond and to offset the crystal's polarisation. In r²SCAN the highest filled level, which lies mostly on N in the film, is 0.4 eV over the channel's valence edge. The cell has one twofold N atom, five fourfold N atoms and one fivefold Si atom. The cell is one of 48 networks that were annealed by switching bonds under a model of springs, with 21 H atoms on chosen sorts of site. The learned potential PET-MAD relaxed the lowest, and r²SCAN chose among eight for a low energy, a clean gap, a small field in the channel and a usual density. The cell was aged until 47 anneals and pushes with PET-MAD proposed nothing that r²SCAN put 0.01 eV lower. r²SCAN then relaxed its atoms and its period. A real interface has many local structures, and this is only one.", "method": "Plane-wave PAW DFT in our DFT code, with waves that fade out about a cutoff of 510 eV and end at 561, the one k-point (¼, ¼, ¼) and 0.01 eV of Gaussian smearing. The meta-GGA r²SCAN and the screened hybrid HSE06 each relaxed all the atoms, at a fixed lattice. The learned potential PET-MAD, which knows no charge, relaxed 12 starts of the bare defect and 40 with the passivant, and proposed their forms. Rough neutral single points, and then the relaxed states' orbitals, suggested which charges could be stable with the Fermi level between about 0.0 and 4.7 eV on HSE06's scale below. No charge past ±4 was tried, nor past ±2 in a cell that differs from the clean one only by an O atom or an added H. r²SCAN relaxed the likeliest forms, and any that were built by rule, with the charge +3, +2, +1, 0 or −1 when bare and +2, +1, 0, −1 or −2 with the passivant. In each charge that the passivated one held, it also relaxed any new form among the lowest two that another learned potential found from those forms and 32 or more distortions. For the passivated defect that search had two rounds, whose starts and forms are counted together, repeats included. The second had more and other distortions, and handed up to twice as many forms to r²SCAN. HSE06 relaxed the lowest of them, and further starts. Each charge's lowest state was then solved again with a free spin and a search for lower electronic states. A charge counts only if it stays at the defect, and its periodic images are removed by this study's own solution of Komsa and Pasquarello's model for layered dielectrics. The single points are only of the charges that HSE06 holds. So small a cell can't show a shallow level. A layer's band edges are calculated apart, in the same functional on a k-mesh, and lined up by the potential at its inner atoms. They are the bulk material's, and lack a thin layer's confinement, though a monolayer's are those of the lone sheet. A crystal's have r²SCAN's shift from spin–orbit coupling, which nothing else has, and a glass's lie in the tails of its bands. No energy has vibrations or temperature.", "known_errors": "Against 10 measured activation energies of H₂'s reaction with dangling bonds and of the H's loss, with zero-point terms, HSE06 was 0.35 eV off on average (16% of their size). That missed our marks, but beat predicting no change between like cases. The others' mean misses were: HISS 0.36 eV (17%), r²SCAN 0.39 eV (18%). At the Si and Ge of a channel, its barriers counted from H₂ in the gas were on average 0.33 eV too low (21%), and its energies to free an H atom 0.48 eV too high (18%). Some of the measured barriers count from H₂ dissolved in the oxide, which could move that first error by 0.1 eV (6%) either way. Those are all in Si, SiGe, SiC or SiO₂, and no other material's, passivant's or step's energy was checked. r²SCAN's anharmonic X–H stretches were on average 2.6% from 12 measured ones, some of them on free surfaces. That failed our check, as it did no better between like cases than predicting no change. Against 10 measured levels of dangling bonds at Si and SiC under SiO₂, HSE06 was 0.58 eV off on average (28% of the gap). That failed our check, as it did no better between like cases than predicting no change. On Si its +1/0 levels were on average 0.31 eV too low (28%), and its 0/−1 levels 0.13 eV too high (12%). On SiC those of a C adatom over a second-layer C, which may not be the measured centre, were 2.01 eV too high (62%). On the hollow site, which was tried afterwards, its +1/0 level was 0.43 eV too low (13%), and its 0/−1 level 0.92 eV too high (28%). Against 46 measured levels of main-group defects in bulk crystals, placed in the middle of such stacks' channels, HSE06 gave a value for 43, and was 0.13 eV off on average (7% of the gap). That missed our marks, but beat predicting no change between like cases. Against 24 measured levels of transition metals placed likewise, HSE06 was 0.18 eV off on average (13% of the gap). That passed our check. Against 9 measured levels in insulators, which are less surely assigned, HSE06 gave a value for 7, and was 0.54 eV off on average (8% of the insulator's calculated gap), mostly too low. That missed our marks, but beat predicting no change between like cases. Against 36 measured valence offsets at insulators, HSE06 was 0.73 eV off on average (36% of their size), mostly too low. That missed our marks, but beat predicting no change between like cases. HSE06's isotropic hyperfine couplings were a median of 22% from 9 measured ones. That missed our marks, but beat predicting no change between like cases. This stack's HSE06 barrier for holes from amorphous Si₃N₄ into GaN, at its (0001) face, is 0.10 eV (23%) over the median of 4 laboratories' measurements, which span 1.6 eV. This stack's HSE06 barrier for holes from GaN into amorphous Si₃N₄, at its (000-1) face, is 0.51 eV (11% of the latter layer's calculated gap) under the median of 2 laboratories' measurements. At the nitride's K centre (a dangling bond on Si with three N behind it), HSE06 had the neutral's spin on that Si, as measured, at 6 of 6 sites, and the measured negative U at 2 of 6 sites (with no value at 1). The mean of its two levels was 1.22 eV too low (27% of the gap). This is no independent check. A 4×4 k-mesh moved r²SCAN's formation energies of seven defects by up to 0.03 eV (about 1%) in a stack on Si that is 12 Å wide, and a Si vacancy's by 0.18 eV (about 5%) in one of 11 Å. The search for forms had one round unless the method says two, and it can miss a lower one, above all in a glass. After one round, a harder search put some charge over 0.1 eV lower in r²SCAN in 18 of 70 random defects, by 0.55 eV on average (19% of those formation energies) and up to 1.3. After two, a third round did so in 8 of 50 others, by 0.47 eV on average (23% of those formation energies) and up to 1.0. A state with fewer than two unpaired electrons had our DFT code's light search for lower electronic states, and its standard one lowered none of 180 such states. In 139 defects, VASP's r²SCAN levels on the same structures differed by 0.02 eV on average (0.8% of the first layer's HSE06 gap). In 73 cases drawn at random, a wider search from another seed found a passivated form over 0.1 eV lower in r²SCAN for 21, by up to 3.44 eV (74% of its binding energy). In 69 cases, VASP's r²SCAN binding energy on the same structures differed by 0.03 eV on average (0.5%).", "notes": ["The stack was built round an H atom at this site, so a larger passivant may have less room than one that was there as the insulator grew.", "In each charge the search preferred forms in which the passivant stays as a cap on that atom. One with other bonds can be lower.", "In HSE06's charge −1 the passivant has left the defect's own atoms, and bonds to Si216.", "In HSE06's charge −2 the passivant has left the defect's own atoms, and bonds to Si216.", "The lone interstitial: In HSE06's charge +1 it brings the new bonds N5–Ga50, Ga50–F293 and N65–F293. In HSE06's charge −1 it brings the new bonds Ga50–F293, Ga51–F293 and Ga56–F293.", "Where a charge has rebonded, that goes into its binding and reaction energies too.", "In HSE06 the valence band of amorphous Si₃N₄ reaches into the gap of GaN, to 0.28 eV, so a level or a Fermi level under that lies in that band.", "With the passivant: In HSE06's charge −1 and −2 every held start rebonded, so that the defect left the site at which it was made, or spread into the glass. A level to a charge that stayed includes that rearrangement, which needn't be undone when the carrier returns.", "With the passivant: In r²SCAN charge 0 lies 0.54 eV lower, by its relaxation alone, once the defect has moved to a site nearby, which isn't counted here.", "With the passivant: In charge −1 it lies 0.2 Å into the amorphous Si₃N₄ from interface 2, the N face, (000-1), of GaN under Si₃N₄.", "With the passivant: In charge −2 it lies 0.3 Å into the amorphous Si₃N₄ from interface 2, the N face, (000-1), of GaN under Si₃N₄."], "conventions": "Edges, levels and orbitals count from each functional's own valence edge of GaN, where that layer comes nearest to the bare defect, though a lone interstitial inside that layer counts from the edge at its own place. A built-in field makes that edge vary with depth, which moves any energy that changes the charge. A binding energy is what it takes to remove the passivant, and a reaction energy is negative where passivation gives energy off. An energy at an edge or at mid-gap has the Fermi level there in GaN, and each defect in its lowest held charge. Atoms keep their numbers in the clean stack, added ones follow those, and z runs across the layers. Each near atom is at its periodic image nearest the defect, so a bond may cross the cell's edge. An IAO charge is an atom's charge in our DFT code's intrinsic atomic orbitals.", "band_edges_eV": {"HSE06": {"GaN": {"valence": 0.0, "conduction": 3.21}, "amorphous Si₃N₄": {"valence": 0.28, "conduction": 4.72}}, "HISS": {"GaN": {"valence": 0.0, "conduction": 4.06}, "amorphous Si₃N₄": {"valence": 0.21, "conduction": 5.49}}, "TASK": {"GaN": {"valence": 0.0, "conduction": 3.11}, "amorphous Si₃N₄": {"valence": 0.36, "conduction": 4.87}}, "r²SCAN": {"GaN": {"valence": 0.0, "conduction": 2.36}, "amorphous Si₃N₄": {"valence": 0.37, "conduction": 3.92}}, "G₀W₀ from HSE06, in the bulk crystal, on HSE06's scale, with no like correction to the defect's levels": {"known_error": "G₀W₀'s edges aren't shown to be better than the hybrids'. It has no vertex terms or vibrations, its gap of Si is 1.41 eV, or 26% over the 1.12 measured at room temperature, and a start from r²SCAN made seven crystals' gaps 6 to 15% narrower.", "GaN": {"valence": -0.8, "conduction": 3.11}}}, "binding_energy_eV": {"against a free F atom": {"with both in charge 0": {"HSE06": 2.58, "HISS": 2.52, "r²SCAN": 2.65}, "with both in charge −1": {"HSE06": 3.07, "HISS": 3.25, "r²SCAN": 3.37}, "at the valence edge": {"HSE06": 2.58, "HISS": 2.52, "r²SCAN": 2.65}, "at mid-gap": {"HSE06": 3.07, "HISS": 3.25, "r²SCAN": 3.37}, "at the conduction edge": {"HSE06": 4.57, "HISS": 5.13, "r²SCAN": 4.53}}, "against interstitial F, as found at one place 4.9 Å into the GaN": {"at the valence edge, where HSE06 gives that the charge +1": {"HSE06": 1.7, "r²SCAN": 2.14}, "at mid-gap, where HSE06 gives that the charge −1": {"HSE06": 2.81, "r²SCAN": 2.59}, "at the conduction edge, where HSE06 gives that the charge −1": {"HSE06": 2.7, "r²SCAN": 2.57}}}, "reaction_energy_at_mid-gap_eV": {"exchanging atoms with F₂ molecules": {"HSE06": -2.29, "HISS": -2.6, "r²SCAN": -2.51}, "from HF, giving off 1/2 H₂": {"HSE06": 0.61, "HISS": 0.44, "r²SCAN": 0.3}}, "effect on the gap of GaN": {"bare, it has a deep level in the gap; with the passivant, it has a deep level in the gap, with a charge that has rebonded": ["HSE06", "HISS", "TASK", "r²SCAN"]}, "lowest_held_charges_as_the_Fermi_level_rises_through_that_gap": {"bare": {"HSE06": ["0", "−1"], "HISS": ["0", "−1"], "TASK": ["0", "−1"], "r²SCAN": ["0", "−1"]}, "passivated": {"HSE06": ["0", "−1", "−2"], "HISS": ["0", "−1", "−2"], "TASK": ["0", "−1", "−2"], "r²SCAN": ["0", "−1", "−2"]}}, "charge_transition_levels_eV": {"bare": {"0/−1": {"HSE06": 1.41, "HISS": 1.87, "TASK": 0.88, "r²SCAN": 0.9}}, "passivated": {"0/−1": {"HSE06": 0.92, "HISS": 1.14, "TASK": 0.09, "r²SCAN": 0.18}, "−1/−2": {"HSE06": 1.71, "HISS": 2.17, "TASK": 1.22, "r²SCAN": 1.21}}}, "agreement_of_the_functionals": {"spread_of_the_binding_energy_at_mid-gap": "0.30 eV, or 10% of HSE06's binding energy", "all_give_the_reaction_with_the_elements_one_sign": true}, "bare_at_mid-gap_in_HSE06": [{"charge": "−1", "net_spin_moment_mu_B": 0, "atoms": [{"atom": "N6", "bonds_angstrom": {"Ga24": 1.843, "Ga21": 1.85, "Ga22": 1.857}, "bond_angles_degrees": [109.1, 111.9, 117.5], "iao_charge": -0.93, "iao_charge_in_the_clean_stack": -0.84}], "largest_move_of_a_host_atom_angstrom": {"within 5 Å": 0.1, "beyond": 0.03}, "localised_orbitals": [{"eV": 0.93, "spin": "both", "filling": 1.0, "share_on_the_near_atoms": 0.88, "largest_shares": {"N6": 0.6}}], "included_correction_for_periodic_images_eV": 0.11}], "passivated_in_HSE06": [{"charge": "0", "net_spin_moment_mu_B": 0, "atoms": [{"atom": "F293", "bonds_angstrom": {"N6": 1.434}, "iao_charge": -0.22}, {"atom": "N6", "bonds_angstrom": {"F293": 1.434, "Ga24": 1.949, "Ga21": 1.954, "Ga22": 1.966}, "bond_angles_degrees": [103.0, 103.6, 104.8, 111.4, 113.3, 118.8], "iao_charge": -0.41, "iao_charge_in_the_clean_stack": -0.84}], "new_bonds_angstrom": {"N6–F293": 1.43}, "largest_move_of_a_host_atom_angstrom": {"within 5 Å": 0.17, "beyond": 0.04}, "included_correction_for_periodic_images_eV": 0.0}, {"charge": "−1", "net_spin_moment_mu_B": 1, "atoms": [{"atom": "F293", "bonds_angstrom": {"Si216": 1.675}, "iao_charge": -0.57}, {"atom": "N6", "bonds_angstrom": {"Ga24": 1.908, "Ga21": 1.915, "Ga22": 1.924}, "bond_angles_degrees": [113.9, 115.7, 121.3], "iao_charge": -0.58, "iao_charge_in_the_clean_stack": -0.84}], "new_bonds_angstrom": {"Si216–F293": 1.67}, "largest_move_of_a_host_atom_angstrom": {"within 5 Å": 0.36, "beyond": 0.12}, "hirshfeld_spins": {"N6": 0.76}, "hyperfine_couplings_MHz": [{"atom": "N6", "isotope": "N-14", "isotropic": 35.0, "principal_values": [-4.9, -4.8, 114.6]}, {"atom": "Ga24", "isotope": "Ga-69", "isotropic": -112.0, "principal_values": [-113.7, -113.3, -109.0]}, {"atom": "Ga21", "isotope": "Ga-69", "isotropic": -95.1, "principal_values": [-96.4, -95.8, -93.3]}, {"atom": "F293", "isotope": "F-19", "isotropic": 16.1, "principal_values": [3.8, 4.0, 40.5]}], "localised_orbitals": [{"eV": 2.3, "spin": "down", "filling": 0.0, "share_on_the_near_atoms": 0.92, "largest_shares": {"N6": 0.69}}], "included_correction_for_periodic_images_eV": 0.07, "near_atoms_angstrom": {"N6": [0.02, -0.01, 0.78], "Ga22": [-1.31, 1.34, 1.08], "Ga21": [-0.36, -1.87, 1.07], "Ga24": [1.82, 0.48, 1.22], "F293": [-0.87, 1.2, -1.82], "N3": [-2.11, -2.24, 0.24], "N12": [2.19, 2.22, 0.51], "N15": [-3.08, 0.78, 0.5], "N256": [1.44, 1.3, -2.57], "N1": [-0.89, 3.07, 0.64], "N175": [-1.2, -1.33, -2.73], "N5": [0.93, -3.1, 0.6], "N11": [3.14, -0.79, 0.61], "H176": [-1.76, -0.48, -2.77], "Si196": [2.27, 2.18, -1.26], "N36": [-0.45, -1.79, 3.08], "N37": [-1.33, 1.26, 3.09], "Si216": [-0.24, 1.38, -3.36], "N39": [1.79, 0.5, 3.15], "Ga51": [-0.01, -0.01, 3.72]}}, {"charge": "−2", "net_spin_moment_mu_B": 0, "atoms": [{"atom": "F293", "bonds_angstrom": {"Si216": 1.653}, "iao_charge": -0.56}, {"atom": "N6", "bonds_angstrom": {"Ga24": 1.831, "Ga21": 1.838, "Ga22": 1.849}, "bond_angles_degrees": [111.6, 113.3, 119.1], "iao_charge": -0.93, "iao_charge_in_the_clean_stack": -0.84}], "new_bonds_angstrom": {"Si216–F293": 1.65}, "largest_move_of_a_host_atom_angstrom": {"within 5 Å": 0.45, "beyond": 0.53}, "localised_orbitals": [{"eV": 1.24, "spin": "both", "filling": 1.0, "share_on_the_near_atoms": 0.88, "largest_shares": {"N6": 0.61}}], "included_correction_for_periodic_images_eV": 0.38}], "higher_forms_with_the_passivant": {"charge 0": {"r²SCAN": [{"eV_higher": 0.29, "net_spin_moment_mu_B": 0, "new_bonds_angstrom": {"N6–F293": 1.47}}]}}, "charges_tried_and_not_held_with_the_passivant": {"r²SCAN": {"+2": "a hole lay in the stack's own filled states, wholly or in part", "+1": "a hole lay in the stack's own filled states, wholly or in part"}}, "run_times": ["r²SCAN relaxation in our DFT code, 18 runs (291 to 293 atoms): 60 to 1,423 s each on 16 vCPUs (AMD EPYC, AMD EPYC 9755, Intel Xeon).", "search of the defect's forms with the learned potential PET-MAD, 5 runs (291 to 293 atoms): 211 to 355 s each on 16 vCPUs (Intel Xeon).", "r²SCAN single point with a search for lower states in our DFT code, 3 runs (291 to 292 atoms): 124 to 284 s each on 16 vCPUs (AMD EPYC).", "r²SCAN rough single points on the proposed forms in our DFT code, 7 runs (291 to 293 atoms): 49 to 373 s each on 16 vCPUs (AMD EPYC, Intel Xeon).", "HSE06 relaxation in our DFT code (292 atoms): 520 s on 16 vCPUs (AMD EPYC).", "HSE06 single point with a search for lower states in our DFT code, 4 runs (292 to 293 atoms): 599 to 1,393 s each on 32 vCPUs (AMD EPYC, Intel Xeon).", "HSE06 relaxation in our DFT code, 9 runs (291 to 293 atoms): 18 to 37 s each on one H100.", "HSE06 single point with a search for lower states in our DFT code, 5 runs (291 to 292 atoms): 38 to 51 s each on one H100.", "HISS single point with a search for lower states in our DFT code, 5 runs (291 to 292 atoms): 55 to 73 s each on one H100.", "HISS single point with a search for lower states in our DFT code (292 atoms): 620 s on 32 vCPUs (AMD EPYC).", "TASK single point with a search for lower states in our DFT code, 5 runs (291 to 292 atoms): 13 to 24 s each on one H100.", "TASK single point with a search for lower states in our DFT code (292 atoms): 135 s on 16 vCPUs (AMD EPYC).", "r²SCAN relaxation in our DFT code, 16 runs (292 to 293 atoms): 12 to 51 s each on one H100.", "relaxations with a learned potential, and not DFT, 12 runs (292 to 293 atoms): 6 to 15 s each on one shared H100.", "r²SCAN single point with a search for lower states in our DFT code, 6 runs (292 to 293 atoms): 14 to 25 s each on one H100."]}